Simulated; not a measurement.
{"formula": "Eu2InSbO7", "space_group": "Imma", "property": "effective masses", "method": {"name": "r²SCAN without spin–orbit coupling or phonons, as the bare bands' conductivity masses, averaged over each edge's carriers at 300 K", "program": "The DFT code and BoltzTraP2 26.3.1"}, "notes": ["A carrier's mass is the harmonic mean over directions.", "The distance to the next band is the least at one k-point, among the states within 0.1 eV of the edge.", "A density-of-states mass is that of one band with both spins which would hold as many carriers.", "Spin–orbit coupling on its heavy atoms can change the masses markedly.", "The moments are held in their order, which a real crystal may have lost at 300 K. Another order, even of nearly the same energy, can halve or double a heavy mass.", "The remaining notes are on the crystal's structure and ground state.", "r²SCAN puts Eu's filled 4f levels too high, which narrows the gap of a compound of divalent Eu or closes it, and its volume can be 5% too small. It also binds trivalent Eu too weakly, by about 0.6 eV for each Eu atom beyond its usual error, in our test against measurement.", "Beside the open 4f shell of trivalent Ce, Eu or Yb, the gap in r²SCAN usually opens at the 4f levels, and was 4 to 8 times too narrow in our tests on five oxides.", "r²SCAN can choose the wrong magnetic order, or give one to a crystal that really has none."], "caution": "Some of these results are doubtful; see the notes after them.", "values": {"electron_mass_mₑ": 9.2, "electron_masses_by_direction_mₑ": {"along c": 8.9, "along b": 9.1, "along a": 9.8}, "electron_density_of_states_mass_mₑ": 5.1, "effective_density_of_conduction_states_at_300_K_per_cm3": 2.9e+20, "conduction_bottom_at": "Γ", "distance_to_the_next_conduction_band_of_its_spin_eV": 0.08, "distance_to_the_conduction_bottom_of_the_other_spin_eV": 2.69, "hole_mass_mₑ": 3.3, "hole_masses_by_direction_mₑ": {"along b": 1.4, "along c": 8.8, "along a": 14}, "hole_density_of_states_mass_mₑ": 2.6, "effective_density_of_valence_states_at_300_K_per_cm3": 1e+20, "valence_top_at": "Γ", "distance_to_the_next_valence_band_of_its_spin_eV": 0.07, "distance_to_the_valence_top_of_the_other_spin_eV": 0.2}, "structure": {"cell": {"a": 7.361, "b": 7.543, "c": 10.523}, "sites": [["Eu", "4a", 0, 0, 0], ["Eu", "4c", 0.25, 0.25, 0.25], ["In", "4d", 0.25, 0.25, 0.75], ["Sb", "4b", 0, 0, 0.5], ["O", "4e", 0, 0.25, 0.1292], ["O", "4e", 0, 0.25, 0.4349], ["O", "4e", 0, 0.25, 0.8539], ["O", "16j", 0.1982, 0.0271, 0.6246]], "relaxed_in": "r²SCAN", "starting_structure": "a guess, made by putting other elements into another crystal's structure, and relaxing or resizing it with learned potentials"}, "ground_state": {"method": "r²SCAN", "program": "dft", "energy_above_hull_meV_per_atom": 0, "magnetic_order": "ferromagnetic"}, "notes_on_the_results": {"notes": ["The gap of these bands, 0.28 eV, is well under HSE06's, 2.62, so their edges may be other states than the real ones, or have other shapes.", "The remaining notes are on the crystal's structure and ground state.", "Its Eu has a moment of about 6 μB, which marks it as trivalent, or nearly so. The real trivalent ion has no moment in its ground state, since its orbital moment, which is left out here, cancels its spin. r²SCAN also puts its one empty majority-spin 4f level at or just above the Fermi level, which closes any real gap or makes it far too narrow."], "on_the_method": {"known_error": "We have no test on magnets or on bands as narrow as its electrons' and holes', whose masses depend strongly on the functional, and whose real carriers often hop as small polarons."}}, "run_times": {"this_property": ["r²SCAN single point with band energies, 5 runs (22 atoms, 128 k-points, spin-polarised): from 53 s (bands at 38 k-points) to 91 s (bands at 320 k-points) on 16 vCPUs (Intel Xeon), summing to 5.7 min.", "BoltzTraP2, band interpolation and Boltzmann transport (22 atoms, 11 bands, 316 irreducible k-points): 8 s on 4 vCPUs (AMD EPYC).", "Together these used 91 vCPU-minutes."]}}